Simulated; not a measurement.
{"series": "Ions by the loss of X from Al(PH3)X, in the gas", "what_changes": "the ligand X", "about": "These values are gathered from the members' own records, and the series may have further members that aren't given here. A pair of members is compared in the methods that have both. The methods disagree on it if two put it in opposite orders, each by more than any stated margin, and it's otherwise too close to tell if one is within that margin. Signs are counted likewise. A percentage is null where the mean size is within the margin. Agreement between methods doesn't show that they're right.", "quantities": [{"quantity": "the threshold at 0 K of dissociative attachment, with the electron on what is lost, in eV"}, {"quantity": "the threshold at 0 K of dissociative ionisation, in eV", "methods_and_checks": ["A threshold is the least energy that an electron has to bring for the parts at rest, with no barrier or resonance calculated, and a negative one means that the step gives out energy. Single points in PySCF, in a triple-zeta basis with diffuse functions (quadruple zeta for CCSD(T)), on ωB97X-D3(BJ) structures, with a shared spin–orbit shift and, unless the value is vertical, zero-point energy. A member may never have been made. Each ion has the lowest form that any start reached. Other isomers weren't searched for, and may lie lower. The check that follows covers only the members that are marked as within it. On 16 measured thresholds of dissociative ionisation (of halomethanes, three hydrides and three carbonyls), ωB97M-V is off by a mean of 0.25 eV (2.1%), which passes the limit of 3% that was set beforehand, as do its trends."], "members": [{"member": "e⁻ + AlH(PH3) → Al(PH3)⁺ + H + 2 e⁻ (X = H)", "ωB97M-V": 8.24, "PBE0-D3(BJ)": 8.34, "r²SCAN-D4": 8.48, "B2GP-PLYP-D3(BJ)": 8.21, "CCSD(T)": 8.41}, {"member": "e⁻ + AlMe(PH3) → Al(PH3)⁺ + CH3 + 2 e⁻ (X = Me)", "ωB97M-V": 8.14, "PBE0-D3(BJ)": 8.2, "r²SCAN-D4": 8.16, "B2GP-PLYP-D3(BJ)": 8.09, "CCSD(T)": 8.27}, {"member": "e⁻ + AlCl(PH3) → Al(PH3)⁺ + Cl + 2 e⁻ (X = Cl)", "ωB97M-V": 10.32, "PBE0-D3(BJ)": 10.37, "r²SCAN-D4": 10.48, "B2GP-PLYP-D3(BJ)": 10.27, "CCSD(T)": 10.38}], "agreement": {"margin": 0.05, "all methods": {"on_each_member's_sign": {"agree": 3, "disagree": 0}, "on_each_pair's_order": {"agree": 3, "disagree": 0}}, "PBE0-D3(BJ) against ωB97M-V": {"on_each_member's_sign": {"agree": 3, "disagree": 0}, "on_each_pair's_order": {"agree": 3, "disagree": 0}, "mean_difference": 0.07, "mean_absolute_difference_as_percent_of_the_mean_size": 0.8, "mean_absolute_difference_in_changes_between_members_as_percent_of_their_mean_size": 2.3}, "r²SCAN-D4 against ωB97M-V": {"on_each_member's_sign": {"agree": 3, "disagree": 0}, "on_each_pair's_order": {"agree": 3, "disagree": 0}, "mean_difference": 0.14, "mean_absolute_difference_as_percent_of_the_mean_size": 1.6, "mean_absolute_difference_in_changes_between_members_as_percent_of_their_mean_size": 10.1}, "B2GP-PLYP-D3(BJ) against ωB97M-V": {"on_each_member's_sign": {"agree": 3, "disagree": 0}, "on_each_pair's_order": {"agree": 3, "disagree": 0}, "mean_difference": -0.0433, "mean_absolute_difference_as_percent_of_the_mean_size": 0.5, "mean_absolute_difference_in_changes_between_members_as_percent_of_their_mean_size": 0.9}, "CCSD(T) against ωB97M-V": {"on_each_member's_sign": {"agree": 3, "disagree": 0}, "on_each_pair's_order": {"agree": 3, "disagree": 0}, "mean_difference": 0.12, "mean_absolute_difference_as_percent_of_the_mean_size": 1.3, "mean_absolute_difference_in_changes_between_members_as_percent_of_their_mean_size": 5.0}}}, {"quantity": "the threshold at 0 K of dissociative attachment, with the electron on what remains, in eV"}]}